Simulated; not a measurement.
{"formula": "Ta", "space_group": "Pm-3n", "property": "plasma frequency and Fermi velocity", "method": {"name": "r²SCAN", "program": "The DFT code and BoltzTraP2 26.3.1", "known_error": "In our tests on 28 metals, its plasma frequencies missed the measured ones by 13% in the median and were mostly too high, most of all in the magnets Fe and FeSn, at 1.7 and 2.6 times the measured."}, "notes": ["BoltzTraP2 interpolated the bands from 344 irreducible k-points. The sums over the Fermi surface are at 300 K, without spin–orbit coupling. The plasma frequency is Drude's, unscreened. All electrons are taken to have one mean free path λ, which isn't calculated. Correlations that make electrons heavier are left out."], "caution": "The crystal's structure or ground state is in some doubt; see the notes after the results.", "values": {"plasma_frequency_eV": 2.48, "rms_fermi_velocity_1e5_m_per_s": 3.08, "resistivity_times_mean_free_path_1e-16_ohm_m2": 26.3}, "measured": ["Measured on Ta (Im-3m): plasma energy 6.2 eV.", "Measured on Ta (Im-3m): plasma energy 7.2 eV (295 K, Drude fit)."], "structure": {"cell": {"a": 5.289}, "sites": [["Ta", "2a", 0, 0, 0], ["Ta", "6c", 0.25, 0, 0.5]], "relaxed_in": "r²SCAN", "starting_structure": "a calculated one from the Open Quantum Materials Database"}, "ground_state": {"method": "r²SCAN", "program": "dft", "energy_above_hull_meV_per_atom": 26, "magnetic_order": "none"}, "notes_on_the_results": {"notes": ["On their own k-mesh, these sums have 0.46 states per eV and atom at the Fermi level.", "The remaining notes are on the crystal's structure and ground state.", "The crystal lies 26 meV per atom above another structure of this formula, a measured one (COD 2105715) in space group P-42_1m."]}, "run_times": {"this_property": ["r²SCAN single point with band energies, 3 runs (8 atoms, 500 k-points): from 13 s (bands at 28 k-points) to 15 s (bands at 146 k-points) on 4 vCPUs (AMD EPYC), summing to 43 s.", "r²SCAN single point with band energies, 4 runs (8 atoms, 500 k-points): from 11 s (bands at 344 k-points) to 14 s (bands at 320 k-points) on 16 vCPUs (AMD EPYC), summing to 49 s.", "BoltzTraP2, band interpolation and Boltzmann transport, 4 runs (8 atoms): from 3 s (7 bands, 60 irreducible k-points) to 7 s (8 bands, 344 irreducible k-points) on 4 vCPUs (Intel Xeon), summing to 21 s.", "Together these used 17 vCPU-minutes."]}}